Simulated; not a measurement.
{"formula": "C6H8F5NS", "space_group": "P-1", "property": "refractive index and optical absorption", "method": {"name": "r²SCAN+rVV10 by independent particles, moved to HSE06's gap, without excitons, local fields, phonons or spin–orbit coupling", "program": "dft", "known_error": "In our tests on three crystals of molecules or rare-gas atoms the refractive index was 6 to 9% too high, partly because their relaxed cells are denser than the measured ones."}, "notes": ["Local fields, which are strong in a molecule or a molecular ion, would lower the index most along its bonds, and can halve the birefringence.", "The onsets rest on HSE06's gap, which is too narrow in such crystals, and leave out excitons, which lower a real edge and so take back much of that error, or reverse it. In our two tests, that gap lay 0.3 and 0.4 eV above the measured edge of absorption.", "Coordinates of k are in the reciprocal axes of the conventional cell.", "The remaining notes are on the crystal's structure and ground state.", "In a crystal of molecules, the gap in r²SCAN+rVV10 was typically 35 to 45% narrower than by G₀W₀ in our tests."], "caution": "The crystal's structure or ground state is in some doubt; see the notes after the results.", "structure": {"cell": {"a": 7.09, "b": 7.74, "c": 8.794, "alpha": 62.31, "beta": 82.83, "gamma": 73.13}, "sites": [["C", "2i", 0.0398, 0.1216, 0.1764], ["C", "2i", 0.053, 0.9396, 0.3258], ["C", "2i", 0.0817, 0.169, 0.6448], ["C", "2i", 0.1136, 0.8117, 0.9395], ["C", "2i", 0.1859, 0.2389, 0.1445], ["C", "2i", 0.2448, 0.9255, 0.9052], ["H", "2i", 0.0795, 0.3104, 0.5321], ["H", "2i", 0.1701, 0.8816, 0.4182], ["H", "2i", 0.1435, 0.3283, 0.2158], ["H", "2i", 0.1304, 0.6729, 0.0581], ["H", "2i", 0.1937, 0.342, 1.0088], ["H", "2i", 0.3315, 0.1377, 0.1927], ["H", "2i", 0.328, 0.1813, 0.7406], ["H", "2i", 0.3637, 0.8834, -0.0077], ["N", "2i", 0.226, 0.0997, 0.7603], ["S", "2i", 0.4604, 0.5485, 0.6607], ["F", "2i", 0.21, 0.5659, 0.7021], ["F", "2i", 0.2871, 0.4786, 0.3497], ["F", "2i", 0.421, 0.7912, 0.6087], ["F", "2i", 0.4805, 0.4972, 0.8552], ["F", "2i", 0.5102, 0.2564, 0.756]], "relaxed_in": "r²SCAN+rVV10", "starting_structure": "a measured one from the Crystallography Open Database"}, "values": {"refractive_index_at_long_wavelengths": 1.64, "electronic_permittivity": 2.68, "refractive_index_at_589_nm": 1.66, "refractive_index_at_589_nm_by_polarisation": {"at 36° from c": 1.49, "at 54° from c": 1.71, "at 38° from a": 1.77}, "birefringence_at_long_wavelengths": 0.256, "birefringence_at_589_nm": 0.278, "abbe_number": 34, "onset_of_direct_absorption_at_1_per_μm_eV": 5.33, "onset_above_band_gap_eV": 0.31, "onset_of_direct_absorption_at_10_per_μm_eV": 5.71, "direct_absorption_at_589_nm_per_μm": 0, "efficiency_of_an_ideal_solar_cell_0.5_μm_thick_by_direct_absorption_percent": 0.0}, "ground_state": {"method": "r²SCAN+rVV10", "program": "dft", "energy_above_hull_meV_per_atom": 294, "magnetic_order": "none"}, "notes_on_the_results": {"notes": ["Every transition is moved up by 1.16 eV, which makes the least direct gap 5.06 eV, as in HSE06. The band gap in HSE06 is 5.02 eV, and without phonons nothing is absorbed between the two.", "The transition across r²SCAN+rVV10's least direct gap, at the zone-boundary point k = (0.5, 0, −0.5), is forbidden or nearly so: its Kane energy 2|p|²/m is under 0.01 eV. The first transition at that point whose mean Kane energy is 1 eV or more lies 0.71 eV higher.", "Some polarisation reaches 1 per μm at 5.32 eV, and at 5.86 eV all of them do, a spread of 0.54 eV. The first polarisation lies at 15° from a and the last at 42° from b, 81° apart. In between, the strongest absorption falls back to 0.11 per μm, at 5.48 eV.", "Up to 12 eV, the mean ε₂, smoothed by 0.1 eV, has 5 peaks, of which the lowest in energy and the most prominent are 2.8 at 6.0 eV, 4.4 at 6.5 eV, 2.8 at 7.2 eV and 1.6 at 8.2 eV.", "The remaining notes are on the crystal's structure and ground state.", "The crystal's relaxation moved far from the starting structure.", "Its volume ends 10% smaller and its cell's b ends 8% shorter than in the measured structure from which it began. The calculation leaves out thermal and zero-point expansion."]}, "run_times": {"this_property": ["HSE06 single point with band energies (42 atoms, 18 k-points, bands at 8 k-points): 25 s on 16 vCPUs (AMD EPYC).", "r²SCAN+rVV10 single point with independent-particle optics (42 atoms, 48 k-points, 179 bands, k·p interpolation between the k-points): 29 s on 16 vCPUs (AMD EPYC).", "r²SCAN+rVV10 single point with independent-particle optics (42 atoms, 48 k-points, 1 k-point for the optics, 64 empty bands): 50 s on 16 vCPUs (Intel Xeon).", "Together these used 28 vCPU-minutes."]}}